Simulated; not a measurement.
{"formula": "Sr4SnSbO", "space_group": "Cmcm", "property": "Bader charges", "method": {"name": "r²SCAN+rVV10, with Bader's analysis of the density", "program": "our DFT code", "known_error": "In our tests on over 100 crystals, our DFT code's and VASP's mean charges of an element differed by 0.01 e in the median, and by about 0.3 e at most, in perchlorates, where our DFT code's match a calculation with all the electrons."}, "notes": ["Sites are numbered by element in the order of the structure's list, and are given only where an element's atoms differ by 0.05 e or more.", "A Bader charge is not an oxidation state: in a salt it's usually smaller, and in an alloy it also counts how the atoms share the space.", "Our own script averages the atoms' charges, and gives any maximum of the density on a bond between two like atoms of a non-metal or metalloid to those atoms.", "Electrons between the atoms, as in an electride, count as an atom's unless the density has a maximum there.", "The values leave out spin–orbit coupling."], "caution": "The crystal's structure or ground state is in some doubt; see the notes after the results.", "values": {"mean_charges_e": {"Sr": 1.38, "Sn": -1.96, "Sb": -2.01, "O": -1.55}, "charges_of_unlike_sites_e": {"Sr1": 1.41, "Sr2": 1.4, "Sr3": 1.35}, "mean_basin_volumes_Å3": {"Sr": 20.8, "Sn": 57.7, "Sb": 56.5, "O": 17.3}}, "structure": {"cell": {"a": 7.089, "b": 17.127, "c": 7.068}, "sites": [["Sr", "4c", 0, 0.0805, 0.25], ["Sr", "4c", 0, 0.4137, 0.25], ["Sr", "8d", 0.25, 0.25, 0], ["Sn", "4c", 0, 0.6115, 0.25], ["Sb", "4c", 0, 0.8856, 0.25], ["O", "4c", 0, 0.2548, 0.25]], "relaxed_in": "r²SCAN+rVV10", "starting_structure": "a calculated one from the Alexandria database"}, "ground_state": {"method": "r²SCAN+rVV10", "program": "our DFT code", "energy_above_hull_meV_per_atom": 99, "magnetic_order": "antiferromagnetic", "kind_of_order_is_decided_in_this_method": false}, "notes_on_the_results": {"notes": ["The remaining notes are on the crystal's structure and ground state.", "The magnetic order is undecided, since the lowest states are too close to rank with confidence. DFT often gives a metal weak moments that the real one lacks, so this one's may not be real."]}, "run_times": {"this_property": ["Our DFT code, r²SCAN+rVV10 single point with Bader charges (28 atoms, 100 k-points, spin-polarised): 2.1 min on 16 vCPUs (Intel Xeon)."]}}